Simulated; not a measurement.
{"formula": "Rb(NH3)2Br", "space_group": "C2/c", "property": "Bader charges", "method": {"name": "r²SCAN+rVV10, with Bader's analysis of the density", "program": "our DFT code", "known_error": "In our tests on over 100 crystals, our DFT code's and VASP's mean charges of an element differed by 0.01 e in the median, and by about 0.3 e at most, in perchlorates, where our DFT code's match a calculation with all the electrons."}, "notes": ["A Bader charge is not an oxidation state: in a salt it's usually smaller, and in an alloy it also counts how the atoms share the space.", "Our own script averages the atoms' charges, and gives any maximum of the density on a bond between two like atoms of a non-metal or metalloid to those atoms.", "The remaining notes are on the crystal's structure and ground state.", "The gap in r²SCAN+rVV10 is typically 20 to 30% too narrow, by our tests."], "caution": "The crystal's structure or ground state is in some doubt; see the notes after the results.", "structure": {"cell": {"a": 11.295, "b": 8.3, "c": 7.039, "beta": 127}, "sites": [["Rb", "4e", 0, 0.2097, 0.25], ["N", "8f", 0.2068, 0.4512, 0.26], ["H", "8f", 0.1215, 0.4468, 0.0831], ["H", "8f", 0.2139, 0.4339, 0.8162], ["H", "8f", 0.2024, 0.0691, 0.7353], ["Br", "4e", 0, 0.7994, 0.25]], "relaxed_in": "r²SCAN+rVV10", "starting_structure": "a calculated one from the Alexandria database"}, "values": {"mean_charges_e": {"Rb": 0.86, "N": -1.18, "H": 0.38, "Br": -0.78}, "mean_basin_volumes_Å3": {"Rb": 28.1, "N": 19.6, "H": 4.1, "Br": 40.0}}, "ground_state": {"method": "r²SCAN+rVV10", "program": "our DFT code", "energy_above_hull_meV_per_atom": 16, "magnetic_order": "none"}, "notes_on_the_results": {"notes": ["The remaining notes are on the crystal's structure and ground state.", "The crystal's relaxation moved far from the starting structure.", "The crystal's strongest bonds, judged by their lengths, formed chains before its relaxation, and now form a three-dimensional network."]}, "run_times": {"this_property": ["Our DFT code, r²SCAN+rVV10 single point with Bader charges (20 atoms, 144 k-points): 8 s on 16 vCPUs (AMD EPYC)."]}}